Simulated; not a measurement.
{"formula": "Np2AsN2", "space_group": "P-3m1", "property": "Bader charges", "method": {"name": "r²SCAN, with Bader's analysis of the density", "program": "our DFT code", "known_error": "In our tests on over 100 crystals, our DFT code's and VASP's mean charges of an element differed by 0.01 e in the median, and by about 0.3 e at most, in perchlorates, where our DFT code's match a calculation with all the electrons."}, "notes": ["A Bader charge is not an oxidation state: in a salt it's usually smaller, and in an alloy it also counts how the atoms share the space.", "Our own script averages the atoms' charges, and gives any maximum of the density on a bond between two like atoms of a non-metal or metalloid to those atoms.", "Electrons between the atoms, as in an electride, count as an atom's unless the density has a maximum there.", "The values leave out spin–orbit coupling.", "The remaining notes are on the crystal's structure and ground state.", "A partly filled 5f shell has several states in r²SCAN, and a calculation can end in one that is up to 0.1 eV per atom above the lowest, with another gap and another ranking of the magnetic orders. In our tests, r²SCAN's volumes for metals with moments on uranium, plutonium or americium ran from 6% too small to 15% too large.", "The ground state's moments on neptunium are the spins alone, without the orbital moments that spin–orbit coupling brings. The real moments on neptunium, and their order, may be quite different, and in many such metals they vanish.", "DFT can miss strong correlation in the 5f bands of neptunium, so the real states at the Fermi level may be quite different.", "r²SCAN can give a metal moments that are too large, or that the real one lacks, and can choose the wrong order."], "caution": "The crystal's structure or ground state is in some doubt; see the notes after the results.", "values": {"mean_charges_e": {"Np": 2.02, "As": -1.12, "N": -1.46}, "mean_basin_volumes_Å3": {"Np": 17.8, "As": 25.7, "N": 12.7}}, "structure": {"cell": {"a": 3.849, "c": 6.747}, "sites": [["Np", "2d", "1/3", "2/3", 0.2924], ["As", "1a", 0, 0, 0], ["N", "2d", "1/3", "2/3", 0.623]], "relaxed_in": "r²SCAN", "starting_structure": "a guess, made by putting other elements into another crystal's structure, and relaxing or resizing it with learned potentials"}, "ground_state": {"method": "r²SCAN", "program": "our DFT code", "energy_above_hull_meV_per_atom": 0, "magnetic_order": "ferromagnetic"}, "notes_on_the_results": {"notes": ["The remaining notes are on the crystal's structure and ground state.", "A distortion to a lower symmetry strains the crystal by up to 0.6%, which is averaged out in the structure that is given."]}, "run_times": {"this_property": ["Our DFT code, r²SCAN single point with Bader charges (5 atoms, 1,024 k-points, spin-polarised): 51 s on 16 vCPUs (Intel Xeon)."]}}